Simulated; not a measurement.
{"formula": "Li2Cu2PuS4", "space_group": "C2/m", "property": "orbital make-up of the electronic states", "method": {"name": "r²SCAN, with Löwdin's projections of the states", "program": "our DFT code", "known_error": "In our tests on 61 crystals, our DFT code and VASP agreed within 0.05 eV on a centre and 1 point on a share nine times in ten, but another choice of orbitals often changes a share by 10 to 60% of itself, and typically moves a centre by 0.1 eV, or by 0.3 for an early metal's d and 0.7 for a metal's p."}, "notes": ["Our DFT code projects the states on free atoms' orbitals, made orthogonal by Löwdin's method, and our own script averages over energy, so counts and shares are approximate.", "A shell's centre is the mean energy of the middle 80% of its filled states, over all its element's atoms, and its marks are the means around their 10% and 90% points. Its count includes its share of the bonds, so a formally empty shell has one too.", "Energies are from the valence-band top, and states are counted down to −12 eV, or −17 for Pu 6d and S 3p. A shell may have gaps between its marks, so its centre is a mean and needn't be a level. Weight in a distant band can pull a mark far out, and the centre too.", "In reality the 5f states of Pu are much changed by spin–orbit coupling and by correlation, which are left out, so their figures are only a rough guide.", "The shares of the highest filled and the lowest empty state are means over any states that are degenerate with them. Those within 0.3 eV can differ, since a flatter band nearby can outweigh that state.", "The rest of the states lies in shells that aren't named, such as most elements' outer s, or in no orbital, as between the atoms. Most metals' empty p shells aren't projected on, so their neighbours' counts and shares take in part of that weight.", "The d shell of Pu is wide enough to take in part of the neighbours' states, so its weight in the filled states can be too high.", "The remaining notes are on the crystal's structure and ground state.", "A partly filled 5f shell has several states in r²SCAN, and a calculation can end in one that is up to 0.1 eV per atom above the lowest, with another gap and another ranking of the magnetic orders.", "r²SCAN puts the filled 5f levels of plutonium too high and the empty ones too low, so the real gap may be much wider than r²SCAN's.", "r²SCAN can choose the wrong magnetic order, or give one to a crystal that really has none."], "caution": "The crystal's structure or ground state is in some doubt; see the notes after the results.", "values": {"filled_shells": {"Cu 3d": {"electrons_per_atom": 9.7, "centre_eV": -2.18, "lower_mark_eV": -3.9, "upper_mark_eV": -0.8}, "Pu 6d": {"electrons_per_atom": 2.5, "centre_eV": null, "lower_mark_eV": null, "upper_mark_eV": -1.4}, "Pu 5f": {"electrons_per_atom": 5.1, "centre_eV": -1.42, "lower_mark_eV": -2.8, "upper_mark_eV": -0.5}, "S 3p": {"electrons_per_atom": 4.8, "centre_eV": -3.21, "lower_mark_eV": -5.0, "upper_mark_eV": -0.8}}, "shares_within_0.3_eV_of_the_valence_band_top_percent": {"S 3p": 37, "Cu 3d": 34, "Pu 5f": 25, "Pu 6d": 2, "the rest": 2}, "shares_within_0.3_eV_of_the_conduction_band_bottom_percent": {"Pu 5f": 79, "S 3p": 12, "Cu 3d": 5, "Pu 6d": 1, "the rest": 3}, "shares_of_the_highest_filled_state_percent": {"S 3p": 51, "Cu 3d": 37, "Pu 5f": 8, "Pu 6d": 3, "the rest": 1}, "shares_of_the_lowest_empty_state_percent": {"Pu 5f": 88, "S 3p": 7, "Cu 3d": 3, "the rest": 2}, "other_spins_edge_below_the_valence_band_top_eV": 0.07, "other_spins_edge_above_the_conduction_band_bottom_eV": 1.47, "top_and_bottom_have_opposite_spins": false}, "structure": {"cell": {"a": 14.22, "b": 3.776, "c": 7.441, "beta": 123.17}, "sites": [["Li", "4i", 0.1431, 0, 0.5573], ["Cu", "4i", 0.3235, 0, 0.0324], ["Pu", "2a", 0, 0, 0], ["S", "4i", 0.2255, 0, 0.2021], ["S", "4i", 0.4865, 0, 0.7263]], "relaxed_in": "r²SCAN", "starting_structure": "a calculated one from the Open Quantum Materials Database"}, "ground_state": {"method": "r²SCAN", "program": "our DFT code", "energy_above_hull_meV_per_atom": 20, "magnetic_order": "ferromagnetic", "kind_of_order_is_decided_in_this_method": false}, "notes_on_the_results": {"notes": ["Part of Pu 6d lies far down, among the s bands, which pull its lower mark down to −13.0 eV, and can pull its centre too, which comes out at −5.20 eV, so neither is given as a value.", "The remaining notes are on the crystal's structure and ground state.", "The ground state's moments on plutonium are the spins alone, without the orbital moments that spin–orbit coupling brings. The real moments on plutonium, and their order, may be quite different, or they may vanish.", "The magnetic order is undecided, since the states that were compared may fill their orbitals differently."]}, "run_times": {"this_property": ["Our DFT code, r²SCAN single point with density of states (9 atoms, 8×8×8 k-mesh, 16×16×16 k-mesh for the density of states, spin-polarised): 2.8 min on 16 vCPUs (Intel Xeon)."]}}